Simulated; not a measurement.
{"material": "amorphous SiO₂/largely crystalline HfO₂ with an oxide layer of 75% Pa and 25% Ga", "family": "dipole layers between amorphous silica and largely crystalline hafnia", "design": {"dopant": "Pa", "codopant": "Ga", "share": 25}, "added_cations_1e14_per_cm2": {"Ga": 1.81, "Pa": 5.44}, "method": "Learned potentials made this structure. NEP89 quenched the two films, and PET-MAD relaxed them, and then, with every mass set to 25 u, melted the middle of the stack at 5000 K, held it at 3200 K for 4.5 ps, cooled it to 1400 K in 9 ps and then to 100 K, and relaxed it. r²SCAN at 500 eV (PAW, Γ point, dipole correction) then relaxed it for up to 12 steps, towards 0.12 eV/Å. Atoms tagged 0 stayed where the potentials put them, and those tagged 2 moved as one body. The undoped stacks' and crystalline oxides' values were calculated beforehand in the DFT code, with the same PAW files. A threshold shift is the vacuum step of a blank, which is the same stack with a layer of HfO₂, less this stack's.", "check_against_measurements": "This method missed its check: for six elements, differences between mean shifts were 0.32 V off, where 0.25 was allowed and predicting no change gives 0.44. That supports a large change's direction, and not its size. The other quantities are unchecked. No measured shift was compared for Ga. No measured shift was compared for Pa.", "limits": "There is no silicon channel, gate metal or fixed charge, and the layer was put at the interface by hand. The potentials have no explicit long-range electrostatics. PET-MAD's energies favour large dipoles more than r²SCAN's do, so it probably exaggerates differences between layers. The slab's free faces can set its gap. The melt's height is fixed by an assumed volume for each oxide, which the added thickness mostly repeats.", "note": "This is one small glass. Its step scatters from glass to glass by 0.6 to 1.2 V, depending on the layer, so only the mean of many is a prediction. A state's shares are as the DFT code divides it among the atoms, and another division would give other shares.", "zero_of_the_shifts": "The blank only adds HfO₂ to HfO₂, which should shift nothing, yet its vacuum step lies 0.26 ± 0.05 V from that of the stack with no layer, for an unknown cause. So the zero of these shifts is unsure by about that much, and those from the blank were mostly more negative than the measured ones. This layer's mean shift is negative from the blank and positive from the stack with no layer, so the calculation doesn't show which way it moves a threshold.", "threshold_shift_of_all_cells_V": {"mean": -0.136, "standard_error": 0.065, "cells": 128, "mean_from_the_stack_with_no_layer": 0.129}, "r2SCAN": {"vacuum_step_hafnia_less_silica_eV": -1.097, "slab_gap_eV": 2.851, "highest_filled_state_shares": {"Si": 0.01, "O": 0.88, "Hf": 0.03, "Ga": 0.0, "Pa": 0.09}, "lowest_empty_state_shares": {"Si": 0.0, "O": 0.09, "Hf": 0.0, "Ga": 0.0, "Pa": 0.91}, "threshold_shift_V": -0.382, "largest_force_left_eV_per_angstrom": 0.37, "dopants": {"Ga": {"effective_coordination_number": 3.42, "oxygen_bond_angstrom": 1.808, "share_of_its_oxygens_on_Si": 1.0, "share_of_its_oxygens_on_Hf": 0.14}, "Pa": {"effective_coordination_number": 5.09, "oxygen_bond_angstrom": 2.165, "share_of_its_oxygens_on_Si": 0.28, "share_of_its_oxygens_on_Hf": 0.72}}, "Si_O_Si_bridges": 40, "oxygens_on_one_Si": 16, "O_O_bonds": 0}, "structure_from_the_learned_potentials": {"cell_angstrom": [10.5, 10.5, 30.0], "elements": "Si O Si O O O O O O Si O O Si O O O Si O O O Si O O O Si O O O O O Si O Si Si Si Si Si Si O O O O O Si Si O O O Si O O Si O Si Si O O Si O Si O O O O Si O O O O O Si O O Hf O O O O O O O O Hf Hf O Hf O O Hf O O O O O O O O O Hf Hf Hf Hf Hf Hf Hf O Hf O O O O O Hf Hf Hf Hf O O O Hf O O O Hf O O O Hf O O O O O Hf Hf O O O O Hf O Hf O O Ga O O Pa Pa Pa O O O O Pa O O O O O Pa O Ga O O O Pa O O O", "tags": "00101001100001000111111100000101000011100011011011010110011001000110111021122122111211212121211222121211122111121121221122221122221212211212122111111111111111111111111111", "positions_angstrom": [[4.132, 8.754, 6.117], [2.688, 8.373, 5.415], [5.62, 2.297, 15.398], [7.721, 10.191, 6.478], [0.284, 3.72, 15.263], [3.812, 10.216, 6.725], [1.936, 1.716, 6.235], [2.269, 1.436, 13.503], [6.19, 10.075, 19.634], [5.612, 3.394, 6.829], [0.353, 2.418, 8.325], [10.269, 0.332, 6.831], [8.254, 7.881, 8.652], [9.237, 2.776, 10.513], [8.756, 3.938, 8.087], [3.432, 5.638, 8.535], [9.342, 2.672, 8.919], [4.162, 0.097, 10.452], [8.931, 6.083, 13.973], [6.434, 2.487, 11.034], [3.724, 9.179, 11.167], [4.041, 2.893, 10.326], [7.929, 3.419, 12.837], [1.408, 6.097, 10.001], [0.407, 1.832, 6.787], [3.043, 1.366, 8.505], [9.001, 9.326, 8.635], [4.945, 4.82, 6.406], [0.233, 7.231, 5.736], [3.972, 2.194, 15.295], [9.237, 6.753, 6.175], [3.317, 7.985, 10.106], [8.638, 3.799, 6.46], [2.546, 6.866, 9.16], [3.883, 5.871, 6.98], [1.753, 7.31, 6.262], [10.246, 7.04, 14.003], [6.383, 2.774, 12.664], [6.122, 7.867, 14.386], [9.83, 2.774, 5.96], [2.514, 5.866, 6.085], [5.71, 3.415, 8.433], [0.071, 4.22, 12.208], [1.406, 4.842, 15.296], [7.04, 8.724, 6.259], [6.635, 6.693, 12.238], [1.65, 1.783, 17.014], [8.46, 1.379, 8.441], [5.542, 3.47, 10.038], [6.391, 1.758, 13.986], [4.424, 7.41, 7.005], [7.174, 6.04, 10.889], [5.634, 8.903, 5.455], [6.346, 8.198, 12.813], [9.077, 3.843, 11.726], [9.16, 6.843, 7.798], [8.917, 5.226, 5.747], [3.326, 1.454, 10.061], [7.695, 7.301, 10.02], [3.354, 1.25, 6.936], [6.888, 8.104, 7.781], [0.331, 7.225, 12.512], [7.098, 3.296, 6.164], [4.581, 2.198, 6.425], [8.854, 0.055, 7.591], [7.552, 9.25, 12.655], [1.946, 1.438, 10.917], [1.863, 7.658, 7.882], [6.024, 5.006, 10.375], [4.949, 8.695, 12.1], [1.62, 0.546, 12.239], [8.114, 7.74, 5.512], [9.238, 1.568, 24.531], [10.112, 2.465, 16.684], [7.872, 3.546, 19.044], [6.429, 1.565, 24.581], [9.239, 5.07, 24.528], [6.36, 5.794, 17.316], [1.499, 3.316, 22.769], [3.994, 8.566, 24.532], [8.133, 8.534, 20.879], [2.71, 5.098, 20.901], [7.068, 8.399, 18.875], [0.033, 10.314, 24.157], [3.34, 6.091, 18.654], [4.14, 3.396, 20.446], [3.989, 1.572, 24.527], [8.133, 5.064, 21.001], [7.866, 1.567, 23.058], [10.002, 8.513, 14.633], [4.03, 6.816, 22.572], [0.114, 3.442, 18.494], [9.245, 8.568, 24.531], [5.31, 5.006, 20.857], [8.842, 1.326, 17.963], [3.986, 5.07, 24.532], [6.428, 5.066, 24.582], [4.024, 3.323, 22.572], [6.756, 5.234, 19.445], [5.283, 6.817, 24.158], [9.593, 6.813, 20.471], [2.618, 5.068, 23.056], [9.445, 3.322, 20.354], [1.489, 5.005, 18.982], [4.005, 6.724, 20.487], [6.749, 3.317, 22.768], [0.036, 6.817, 24.153], [2.743, 3.332, 18.984], [6.098, 1.584, 16.741], [8.44, 3.67, 16.302], [8.187, 1.55, 20.766], [9.275, 3.316, 22.574], [1.84, 1.44, 19.034], [4.881, 8.487, 15.773], [7.866, 5.067, 23.057], [2.182, 0.586, 15.527], [9.278, 10.315, 22.574], [1.179, 5.067, 24.579], [1.543, 9.308, 16.342], [4.315, 10.445, 20.418], [1.179, 1.566, 24.585], [6.435, 8.568, 24.583], [6.752, 10.316, 22.765], [5.278, 3.317, 24.155], [5.257, 3.848, 18.583], [10.469, 0.887, 15.311], [6.754, 6.818, 22.771], [5.286, 10.315, 24.156], [1.502, 10.317, 22.769], [4.029, 10.314, 22.575], [6.029, 8.765, 17.266], [9.279, 6.818, 22.571], [3.438, 0.3, 18.731], [2.621, 8.568, 23.058], [2.615, 1.567, 23.058], [0.281, 1.691, 20.47], [2.943, 1.539, 20.935], [1.505, 6.819, 22.764], [8.886, 9.169, 18.347], [0.029, 3.316, 24.158], [0.227, 8.47, 20.763], [7.87, 8.567, 23.059], [1.185, 8.565, 24.581], [3.37, 8.615, 20.819], [0.53, 5.809, 11.48], [1.996, 4.866, 16.83], [0.684, 10.249, 18.73], [4.3, 4.985, 16.985], [6.945, 1.576, 18.739], [9.741, 10.218, 20.29], [5.43, 1.844, 20.32], [8.583, 5.24, 11.046], [3.99, 6.713, 15.967], [2.618, 4.54, 14.253], [8.947, 10.394, 13.97], [5.814, 3.944, 15.46], [8.947, 6.891, 16.523], [8.214, 6.64, 19.027], [0.128, 5.023, 20.525], [0.494, 6.814, 18.622], [10.453, 8.341, 17.106], [7.906, 10.183, 15.48], [3.401, 3.016, 13.7], [0.854, 6.364, 15.018], [5.74, 7.138, 19.678], [0.062, 0.281, 12.523], [7.742, 5.42, 15.628], [3.813, 10.006, 15.253], [2.436, 9.627, 12.084], [4.944, 3.504, 12.833]]}, "structure_after_r2SCAN": {"cell_angstrom": [10.5, 10.5, 30.0], "elements": "Si O Si O O O O O O Si O O Si O O O Si O O O Si O O O Si O O O O O Si O Si Si Si Si Si Si O O O O O Si Si O O O Si O O Si O Si Si O O Si O Si O O O O Si O O O O O Si O O Hf O O O O O O O O Hf Hf O Hf O O Hf O O O O O O O O O Hf Hf Hf Hf Hf Hf Hf O Hf O O O O O Hf Hf Hf Hf O O O Hf O O O Hf O O O Hf O O O O O Hf Hf O O O O Hf O Hf O O Ga O O Pa Pa Pa O O O O Pa O O O O O Pa O Ga O O O Pa O O O", "tags": "00101001100001000111111100000101000011100011011011010110011001000110111021122122111211212121211222121211122111121121221122221122221212211212122111111111111111111111111111", "positions_angstrom": [[4.132, 8.754, 6.117], [2.688, 8.373, 5.415], [5.94, 2.136, 15.409], [7.721, 10.191, 6.478], [0.262, 3.855, 15.749], [3.812, 10.216, 6.725], [1.936, 1.716, 6.235], [2.608, 1.246, 13.581], [6.742, 9.967, 19.517], [5.612, 3.394, 6.829], [0.353, 2.418, 8.325], [10.269, 0.332, 6.831], [8.254, 7.881, 8.652], [9.28, 2.772, 10.509], [8.756, 3.938, 8.087], [3.432, 5.638, 8.535], [9.342, 2.672, 8.919], [4.3, 0.082, 10.313], [9.219, 5.869, 14.159], [6.525, 2.455, 11.034], [3.956, 9.146, 11.029], [4.127, 2.867, 10.351], [8.056, 3.376, 12.839], [1.416, 6.167, 10.062], [0.407, 1.832, 6.787], [3.043, 1.366, 8.505], [9.001, 9.326, 8.635], [4.945, 4.82, 6.406], [0.233, 7.231, 5.736], [4.286, 2.201, 15.376], [9.237, 6.753, 6.175], [3.422, 7.969, 10.024], [8.638, 3.799, 6.46], [2.546, 6.866, 9.16], [3.883, 5.871, 6.98], [1.753, 7.31, 6.262], [10.486, 6.882, 14.212], [6.521, 2.727, 12.667], [6.136, 8.128, 14.231], [9.83, 2.774, 5.96], [2.514, 5.866, 6.085], [5.71, 3.415, 8.433], [0.177, 4.152, 12.224], [1.626, 4.722, 15.51], [7.04, 8.724, 6.259], [6.82, 6.67, 12.295], [2.079, 1.55, 17.115], [8.46, 1.379, 8.441], [5.624, 3.448, 10.049], [6.558, 1.63, 13.925], [4.424, 7.41, 7.005], [7.282, 6.015, 10.921], [5.634, 8.903, 5.455], [6.573, 8.239, 12.696], [9.181, 3.834, 11.725], [9.16, 6.843, 7.798], [8.917, 5.226, 5.747], [3.422, 1.432, 10.044], [7.728, 7.276, 10.018], [3.354, 1.25, 6.936], [6.888, 8.104, 7.781], [0.568, 7.118, 12.729], [7.098, 3.296, 6.164], [4.581, 2.198, 6.425], [8.854, 0.055, 7.591], [7.882, 9.183, 12.62], [2.112, 1.354, 11.002], [1.863, 7.658, 7.882], [6.138, 4.967, 10.415], [5.308, 8.712, 11.776], [1.916, 0.408, 12.306], [8.114, 7.74, 5.512], [9.808, 1.372, 24.62], [10.477, 2.088, 16.932], [8.423, 3.369, 19.151], [6.999, 1.369, 24.67], [9.809, 4.874, 24.617], [6.915, 5.434, 17.422], [2.069, 3.12, 22.858], [4.564, 8.37, 24.621], [8.642, 8.383, 20.941], [3.249, 4.888, 20.971], [7.577, 8.206, 18.905], [0.603, 10.119, 24.246], [3.937, 5.795, 18.723], [4.68, 3.181, 20.53], [4.559, 1.377, 24.616], [8.68, 4.868, 21.097], [8.436, 1.371, 23.147], [10.157, 8.318, 14.903], [4.6, 6.62, 22.661], [0.628, 3.19, 18.631], [9.815, 8.372, 24.62], [5.836, 4.822, 20.947], [9.343, 1.015, 18.303], [4.556, 4.874, 24.621], [6.998, 4.87, 24.671], [4.594, 3.127, 22.661], [7.298, 5.046, 19.571], [5.853, 6.621, 24.247], [10.138, 6.612, 20.576], [3.188, 4.872, 23.145], [9.975, 3.074, 20.486], [2.013, 4.746, 19.085], [4.544, 6.52, 20.574], [7.319, 3.121, 22.857], [0.606, 6.621, 24.242], [3.287, 3.091, 19.04], [6.338, 1.4, 16.775], [8.628, 2.874, 16.564], [8.737, 1.372, 20.914], [9.845, 3.12, 22.663], [2.374, 1.189, 19.14], [5.254, 8.353, 15.894], [8.436, 4.871, 23.146], [2.559, 0.408, 15.594], [9.848, 10.119, 22.663], [1.75, 4.871, 24.668], [1.938, 9.075, 16.257], [4.901, 10.253, 20.509], [1.749, 1.37, 24.674], [7.005, 8.372, 24.672], [7.322, 10.12, 22.854], [5.849, 3.121, 24.244], [5.837, 3.552, 18.715], [10.823, 0.749, 15.422], [7.324, 6.622, 22.86], [5.856, 10.119, 24.245], [2.072, 10.121, 22.858], [4.599, 10.118, 22.664], [6.644, 8.389, 17.211], [9.849, 6.622, 22.66], [3.956, 0.024, 18.851], [3.192, 8.372, 23.147], [3.185, 1.371, 23.147], [0.837, 1.438, 20.574], [3.509, 1.335, 21.012], [2.075, 6.623, 22.852], [9.427, 8.882, 18.353], [0.599, 3.12, 24.247], [0.706, 8.308, 20.826], [8.441, 8.371, 23.148], [1.756, 8.369, 24.67], [3.947, 8.416, 20.907], [0.66, 5.775, 11.587], [2.471, 4.667, 16.902], [1.183, 10.009, 18.792], [4.845, 4.747, 17.067], [7.335, 1.538, 18.694], [10.188, 10.042, 20.367], [5.989, 1.633, 20.435], [8.71, 5.247, 11.071], [4.557, 6.459, 16.05], [2.525, 4.234, 14.275], [9.256, 10.226, 14.036], [6.304, 3.757, 15.51], [9.549, 6.352, 16.748], [8.732, 6.458, 19.159], [0.657, 4.811, 20.613], [1.082, 6.596, 18.729], [11.006, 8.082, 17.246], [8.148, 10.243, 15.494], [3.611, 2.905, 13.78], [1.192, 6.285, 15.198], [6.258, 6.963, 19.733], [0.382, 0.087, 12.645], [8.509, 4.845, 15.941], [4.265, 9.986, 15.562], [2.768, 9.53, 12.095], [5.101, 3.475, 12.895]]}, "run_times": ["melt and quench of 2 cells with the learned potential PET-MAD, 64 runs (170 atoms): 2,707 to 6,638 s each on 4 vCPUs (AMD EPYC, Intel Xeon).", "r²SCAN relaxation, 128 runs (170 atoms): 291 to 1,567 s each on 16 vCPUs (AMD EPYC, Intel Xeon).", "HSE06 single point, 4 runs (170 atoms): 476 to 1,054 s each on 16 vCPUs (AMD EPYC, Intel Xeon)."]}